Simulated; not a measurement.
{"formula": "Zr2WO4(PO4)2", "space_group": "Pbcn", "property": "point defect", "of": {"defect": "W on Zr's site"}, "method": {"name": "HSE06 supercell at one k-point, with the atoms held where r²SCAN left them after a search in PBEsol, and corrected for its size", "program": "VASP 6.6.1, with our DFT code for the band gap and the permittivities, and pydefect 0.10.1 for the correction"}, "notes": ["Charges from +2 to −4 were calculated, in a supercell of 68 atoms whose images lie 9.2 Å apart. There, at one mean-value k-point, away from Γ, VASP relaxed 30 defect structures with PBEsol, and then, with r²SCAN, the best at each charge that the defect held. A relaxation stops, often at its first step in the second functional, once it is predicted to gain under 4 meV more in the first or 8 meV in the second, and that gain is counted. One that runs out of steps may have up to 50 meV left. The size correction (after Kumagai and Oba) uses a static permittivity of 8.0 to 9.4 by axis.", "Each charge's spin was chosen at a k-point that splits degenerate levels, and in PBEsol unless another came close there, so a higher one may be the true one. Only the nearest neighbours are listed, so longer bonds may be left out.", "The remaining notes are on the crystal's structure and ground state.", "In a wide-gap oxide of Ti, V, Nb, Ta, Mo or W, the gap in r²SCAN is typically 0 to 15% below the measured edge of absorption, by our tests."], "caution": "Some of these results are doubtful; see the notes after them.", "structure": {"cell": {"a": 12.385, "b": 9.23, "c": 9.407}, "sites": [["Zr", "8d", 0.1307, 0.226, 0.0479], ["W", "4c", 0, 0.5384, 0.25], ["P", "8d", 0.1433, 0.1169, 0.3947], ["O", "8d", 0.0279, 0.1698, 0.4168], ["O", "8d", 0.0701, 0.3503, 0.8727], ["O", "8d", 0.0939, 0.4263, 0.1602], ["O", "8d", 0.1517, 0.0449, 0.9289], ["O", "8d", 0.1764, 0.1412, 0.239], ["O", "8d", 0.2192, 0.2008, 0.4935]], "relaxed_in": "r²SCAN", "starting_structure": "a calculated one from the Materials Project"}, "values": {"host_band_gap_eV": 5.28, "stable_charges": [2, 1, 0, -1, -2], "transition_levels": [{"charges": "+2/+1", "above_valence_band_eV": 2.4, "below_conduction_band_eV": 2.87}, {"charges": "+1/0", "above_valence_band_eV": 3.43, "below_conduction_band_eV": 1.84}, {"charges": "0/-1", "above_valence_band_eV": 4.45, "below_conduction_band_eV": 0.82}, {"charges": "-1/-2", "above_valence_band_eV": 5.07, "below_conduction_band_eV": 0.21}]}, "ground_state": {"method": "r²SCAN", "program": "our DFT code", "energy_above_hull_meV_per_atom": 5, "magnetic_order": "none"}, "notes_on_the_results": {"notes": ["VASP then ran HSE06 on five of the defect's structures and on the perfect cell, with the atoms held. Those are the states that were stable in r²SCAN or might become so, with any other spin that lay lowest in PBEsol but that neither of the two could hold, and the hybrid hasn't tested any other charge. The valence-band top is the perfect cell's highest level, moved by r²SCAN's step from its k-point to the true top, and the gap of 5.3 eV is HSE06's by our DFT code. These values leave out spin–orbit coupling, which narrows the ground state's gap by 0.02 eV.", "As the Fermi level rises through the gap, the defect's charge goes from +2 to +1, then 0, then −1, then −2. (+2/+1) lies 2.40 eV above the valence-band top and 2.87 eV below the conduction-band bottom. (+1/0) lies 3.43 eV above the valence-band top and 1.84 eV below the conduction-band bottom. (0/−1) lies 4.45 eV above the valence-band top and 0.82 eV below the conduction-band bottom. (−1/−2) lies 5.07 eV above the valence-band top and 0.21 eV below the conduction-band bottom.", "Counting from the valence-band top, the study from r²SCAN's energies, in the same gap, has (+2/+1) at 2.65 eV; (+1/0) at 3.56 eV; (0/−1) at 4.37 eV.", "At a charge of +2, it has 6 O at 1.87 to 1.97 Å, where Zr had 6 O at 2.03 to 2.18 Å. At a charge of +1, with one unpaired electron and 79% of the atoms' spin on one W, it has 6 O at 1.89 to 2.01 Å, where Zr had 6 O at 2.03 to 2.18 Å. At a charge of 0, with two unpaired electrons and 82% of the atoms' spin on one W, it has 6 O at 1.97 to 2.06 Å, where Zr had 6 O at 2.03 to 2.18 Å. At a charge of −1, with three unpaired electrons and 72% of the atoms' spin on one W, it has 6 O at 2.00 to 2.07 Å, where Zr had 6 O at 2.03 to 2.18 Å. At a charge of −2, with four unpaired electrons and 55% of the atoms' spin on one W, it has 6 O at 2.00 to 2.06 Å, where Zr had 6 O at 2.03 to 2.18 Å.", "Where W has a partly filled d or f shell, its levels are less sure, since its structures and spins come from semilocal functionals, and a hybrid too can misplace such a shell. That near the conduction-band bottom, and at so high a charge, (−1/−2) may not lie in the gap at all, given the error of the correction for the cell's size.", "In the study in r²SCAN, the last electron at a charge of −1 and −2 is bound hardly more deeply, if at all, than one that traps itself in the perfect crystal, which gains 0.84 eV with its self-interaction avoided. So it may belong or pass to the host, and those charges may not be stable. In such a compound of W, HSE06's gap may be too wide as well as too narrow, and the levels' depths err with it."], "on_the_method": {"known_error": "This sort of defect wasn't checked systematically, but donors' levels deeper than 0.1 eV were 0.3 eV from measured ones on average, and anion vacancies' 0.5 eV."}}, "run_times": {"this_property": ["Our DFT code, HSE06 single point with band energies (68 atoms, 4 k-points, bands at 3 k-points): 6.5 min on 32 vCPUs (AMD EPYC).", "Our DFT code, r²SCAN single point with band energies (68 atoms, 24 k-points, bands at 4 k-points): 24 s on 16 vCPUs (AMD EPYC).", "Our DFT code, r²SCAN DFPT Γ-point phonons, permittivity and Born charges with their ground state (68 atoms, 8 k-points, further k-points of its own for the field's response): 4.9 min on 16 vCPUs (AMD EPYC).", "pydefect, finite-size charge corrections, 35 runs: 2 to 5 s each on 4 vCPUs, summing to 91 s.", "Its runs, timed or not, include those on the perfect crystal, and the semilocal search for the defect's structures."]}}